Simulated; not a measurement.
{"material": "amorphous Si₉₁N₉ at 2.519 g/cm³", "family": "covalent amorphous films", "design": {"base": "Si", "second": "N", "second_percent": 9, "third": null, "third_percent": 0, "fourth": null, "fourth_percent": 0, "packing": 105}, "nominal_atomic_percent": {"N": 9.0, "Si": 91.0}, "method": "Learned potentials (NEPs) cooled 6 melts of about 100 atoms (starting temperature 2500 to 2900 K) at 4.5 to 310 K/ps, at the design's density. Of several coolings of each, the amorphous one of lowest energy was annealed by the learned potential PET-MAD. The amorphous ones were 6 from NEP89. r²SCAN+rVV10 then relaxed each glass's atoms at 0 K. Springs hindered gas molecules from forming while it was hot, and where there is Si they also hinder any O from bonding to C or H. The density is an input. So fast a quench leaves far more dangling bonds than a real film has, and the composition may really crystallise or unmix. VASP then calculated the cells in r²SCAN+rVV10 at one k-point, without spin. A cell counts as relaxed if no force is over 0.15 eV/Å. A learned potential proposes how the ions follow a strain or a field, and directions in which it slides are pinned. That can leave one cell's modulus a fifth too high. The moduli are Voigt's averages, an upper bound. Neighbours are counted within 0.4 Å of the sum of their covalent radii but not across four-membered rings, and their means are over the atoms other than hydrogen. The mean bond length averages each kind of bond's median, and leaves out bonds to hydrogen. The formation energy is from the elements' crystals and molecules, whose runs had their own cutoff and k-meshes, with no correction. The electrons' responses are plain r²SCAN's. The spectrum is of independent electrons on a finer mesh, with the empty bands raised by HSE06's shift. The index is at 633 nm, from ε∞ in a finite field, with that spectrum's dispersion. A defect's absorption can pull a cell's index below √ε∞.", "check_against_measurements": {"summary": "Against measurements on deposited films, at their measured densities, this method's mean error, and its root-mean-square error in a change, were: Young's modulus 15% high and 31% (9 cases, and 4 with no value); index 31% high and 76% (10 cases, and 7 with no value); dielectric constant κ 4% low and 23% (13 cases, and 1 with no value). Over amorphous materials of all sorts, they were 1% high and 2% for 50 bond lengths, and 1% high and 13% for 53 coordination numbers. The index did no better than predicting no change. No formation energy or thermal conductivity was compared.", "properties": {"Young's modulus": {"bar": "missed, with an error in a change of 31%, against a bar of 22% and 143% for predicting no change", "least_change_taken_as_resolved": "37%"}, "dielectric constant κ": {"bar": "missed, with an error in a change of 23%, against a bar of 15% and 40% for predicting no change", "least_change_taken_as_resolved": "27%"}, "mean bond length": {"bar": "missed, with an error in a change of 2.7% among films, against a bar of 2% and 22% for predicting no change", "least_change_taken_as_resolved": "4%"}, "mean coordination number": {"bar": "missed, with an error in a change of 13% (15% among films), against a bar of 10% and 69% for predicting no change", "least_change_taken_as_resolved": "17%"}}, "failed": {"refractive index": "an error in a change of 76%, against a bar of 3.5% and 18% for predicting no change"}}, "caution": "Some of these results are doubtful; see the notes after them.", "density_g_per_cm3": {"mean": 2.519, "standard_error": 0.0, "cells": 6}, "youngs_modulus_gpa": {"mean": 129.227, "standard_error": 2.074, "cells": 6}, "mean_coordination": {"mean": 3.927, "standard_error": 0.008, "cells": 6}, "mean_bond_length_angstrom": {"mean": 2.259, "standard_error": 0.003, "cells": 6}, "formation_energy_ev_per_atom": {"mean": 0.108, "standard_error": 0.009, "cells": 6}, "pressure_gpa": {"mean": 3.172, "standard_error": 0.265, "cells": 6}, "reuss_lower_bound_on_youngs_modulus_gpa": 127.13, "neighbours": {"N": {"Si": {"number": 3.0, "median_distance_angstrom": 1.754}}, "Si": {"N": {"number": 0.295, "median_distance_angstrom": 1.754}, "Si": {"number": 3.723, "median_distance_angstrom": 2.339}}}, "notes_on_the_results": {"remarks": ["Cell 2 gave no response to a field. Its ε∞ was very uneven or far too large, as a level in the gap can make it, and is left out.", "Cell 3 gave no response to a field. Its gap in r²SCAN is under 0.25 eV, which is too narrow for a finite field.", "Cell 4 gave no response to a field. Its gap in r²SCAN is under 0.25 eV, which is too narrow for a finite field.", "Cell 1's response to a field is kept, but is doubtful. Its gap in r²SCAN is under 0.25 eV on the spectrum's finer mesh, and defect levels often inflate such a cell's ε∞, which here is 16.0.", "HSE06's highest filled and lowest empty levels at Γ, which may be a defect's, lie 0.63, 0.55, 0.60, 0.26 eV apart in the cells. It puts the six levels on each side of the gap 0.33 eV further apart, on average, than r²SCAN does."]}, "run_times": ["melt and quenches on learned NEPs in LAMMPS, and an anneal on PET-MAD-S 1.6, 6 runs (97 to 104 atoms): 3,754 to 4,125 s each on 4 vCPUs (AMD EPYC).", "r²SCAN+rVV10 relaxation in VASP, 6 runs (97 to 104 atoms): 510 to 1,634 s each on 16 vCPUs (AMD EPYC, Intel Xeon).", "r²SCAN response to a field in VASP, 2 runs (98 to 104 atoms): 2,443 to 2,657 s each on 16 vCPUs (AMD EPYC).", "r²SCAN+rVV10 force constants in VASP, 2 runs (98 to 104 atoms): 1,173 to 1,296 s each on 16 vCPUs (AMD EPYC).", "r²SCAN+rVV10 elastic constants in VASP, 6 runs (97 to 104 atoms): 806 to 2,035 s each on 16 vCPUs (AMD EPYC, Intel Xeon).", "HSE06 levels in VASP, 4 runs (98 to 104 atoms): 137 to 183 s each on 16 vCPUs (AMD EPYC, Intel Xeon).", "r²SCAN optical spectrum in VASP, 4 runs (98 to 104 atoms): 435 to 630 s each on 16 vCPUs (Intel Xeon).", "r²SCAN response to a field in VASP, with no result, 2 runs: 95 to 131 s each on 16 vCPUs (AMD EPYC)."]}